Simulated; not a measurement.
{"formula": "YNiBi", "space_group": "P6_3mc", "property": "orbital make-up of the electronic states", "method": {"name": "r²SCAN, with Löwdin's projections of the states", "program": "our DFT code", "known_error": "In our tests on 61 crystals, our DFT code and VASP agreed within 0.05 eV on a centre and 1 point on a share nine times in ten, but another choice of orbitals often changes a share by 10 to 60% of itself, and typically moves a centre by 0.1 eV, or by 0.3 for an early metal's d and 0.7 for a metal's p."}, "notes": ["Our DFT code projects the states on free atoms' orbitals, made orthogonal by Löwdin's method, and our own script averages over energy, so counts and shares are approximate.", "A shell's centre is the mean energy of the middle 80% of its filled states, over all its element's atoms, and its marks are the means around their 10% and 90% points. Its count includes its share of the bonds, so a formally empty shell has one too.", "Energies are from the Fermi level, and states are counted down to −12 eV, or −17 for Y 4d, Bi 6s and Bi 6p. A shell may have gaps between its marks, so its centre is a mean and needn't be a level. Weight in a distant band can pull a mark far out, and the centre too.", "Densities of states are of both spins, and are converged to about 5%, except beside narrow peaks and in dips. Those at the Fermi level are averaged over about 0.1 eV, so beside a steep edge they take in its tail.", "The rest of the states lies in shells that aren't named, such as most elements' outer s, or in no orbital, as between the atoms. Most metals' empty p shells aren't projected on, so their neighbours' counts and shares take in part of that weight.", "The d shell of Y is wide enough to take in part of the neighbours' states, so its weight in the filled states and at the Fermi level can be too high.", "These states are calculated without spin–orbit coupling, which would split Bi 6p."], "structure": {"cell": {"a": 4.492, "c": 7.476}, "sites": [["Y", "2a", 0, 0, 0], ["Ni", "2b", "1/3", "2/3", 0.1462], ["Bi", "2b", "1/3", "2/3", 0.7606]], "relaxed_in": "r²SCAN", "starting_structure": "a calculated one from the Open Quantum Materials Database"}, "values": {"filled_shells": {"Y 4d": {"electrons_per_atom": 2.2, "centre_eV": -2.94, "lower_mark_eV": null, "upper_mark_eV": -1.1}, "Ni 3d": {"electrons_per_atom": 9.0, "centre_eV": -2.0, "lower_mark_eV": -3.2, "upper_mark_eV": -1.3}, "Bi 6s": {"electrons_per_atom": 1.6, "centre_eV": -12.03, "lower_mark_eV": -12.4, "upper_mark_eV": -10.4}, "Bi 6p": {"electrons_per_atom": 3.7, "centre_eV": -3.8, "lower_mark_eV": -5.5, "upper_mark_eV": -1.6}}, "states_at_the_fermi_level_per_eV_per_atom": 0.084, "mean_states_per_eV_per_atom_in_ranges_from_the_fermi_level": {"−1.5 to 0 eV": 0.54, "−0.3 to 0 eV": 0.03, "0 to 0.3 eV": 0.36, "0 to 1.5 eV": 0.53}, "shares_at_the_fermi_level_percent": {"Y 4d": 47, "Ni 3d": 29, "Bi 6p": 16, "Bi 6s": 2, "the rest": 7}, "states_at_the_fermi_level_per_eV_per_atom_of_its_element": {"Y 4d": 0.12, "Ni 3d": 0.072, "Bi 6s": 0.004, "Bi 6p": 0.04}}, "ground_state": {"method": "r²SCAN", "program": "our DFT code", "energy_above_hull_meV_per_atom": 99, "magnetic_order": "none"}, "notes_on_the_results": {"notes": ["Part of Y 4d lies far down, among the s bands, which pull its lower mark down to −8.0 eV, so that isn't given as a value.", "Within 1.5 eV of the Fermi level the density of states, per eV and atom and averaged over about 0.1 eV, is highest (1.74) at the lower end of that range. Within 1.5 eV of the Fermi level it is lowest (0.025) at −0.20 eV.", "The remaining notes are on the crystal's structure and ground state.", "The crystal lies 99 meV per atom above another structure of this formula, one from the Materials Project in space group F-43m."]}, "run_times": {"this_property": ["Our DFT code, r²SCAN single point with density of states (6 atoms, 405 k-points, 2,601-point k-mesh for the density of states): 63 s on 4 vCPUs (Intel Xeon)."]}}